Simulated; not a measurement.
{"formula": "RbCuTe", "space_group": "C2/m", "property": "spin–orbit splittings at the band edges", "method": {"name": "r²SCAN with spin–orbit coupling", "program": "dft", "known_error": "In our tests on 11 semiconductors with no atom heavier than tellurium, r²SCAN's split-off energies were typically 5% under the measured ones (in Carrier and Wei, arXiv:cond-mat/0403409), while its gaps are usually too narrow, and its spin splittings have had only one test against measurement (Sakano et al., arXiv:1205.3005)."}, "notes": ["The bands, and so the gap, were made self-consistent with spin–orbit coupling, with no atom moved.", "The crystal has an inversion, which with time reversal keeps every level twofold, so no band's spins are split.", "Coordinates of k are in the reciprocal axes of the conventional cell.", "The remaining notes are on the crystal's structure and ground state.", "r²SCAN+rVV10 puts Cu's and Ag's filled d levels too high, so such a compound's gap is typically 0.6 to 1.1 eV too narrow, and can close."], "values": {"r²SCAN_gap_without_the_coupling_eV": 0.97, "r²SCAN_gap_with_the_coupling_eV": 0.97, "valence_top_at": "zone-boundary point k = (1, 0, 0)", "conduction_bottom_at": "Γ", "valence_spin_splitting_meV": 0, "valence_spin_splitting_coefficient_α_eV_Å": 0, "conduction_spin_splitting_meV": 0, "conduction_spin_splitting_coefficient_α_eV_Å": 0}, "structure": {"cell": {"a": 13.83, "b": 4.334, "c": 6.434, "beta": 102.01}, "sites": [["Rb", "4i", 0.0975, 0, 0.299], ["Cu", "4i", 0.218, 0, 0.9151], ["Te", "4i", 0.3726, 0, 0.2264]], "relaxed_in": "r²SCAN+rVV10", "starting_structure": "a calculated one from the Open Quantum Materials Database"}, "ground_state": {"method": "r²SCAN+rVV10", "program": "dft", "energy_above_hull_meV_per_atom": 3, "magnetic_order": "none"}, "notes_on_the_results": {"notes": ["Without the coupling, neither edge is a threefold level that lies clear of the other bands, so no split-off energy is given."]}, "run_times": {"this_property": ["r²SCAN single point, 2 runs (6 atoms): 10 s (64 k-points) and 21 s (225 k-points) on 4 vCPUs (Intel Xeon).", "r²SCAN single point with band energies (6 atoms, 135 k-points, bands at 207 k-points): 11 s on 16 vCPUs (Intel Xeon).", "r²SCAN single point with band energies (6 atoms, 135 k-points, bands at 10 k-points): 14 s on 4 vCPUs (Intel Xeon).", "r²SCAN+SOC single point with band energies (6 atoms, 100 k-points, with a search for the band edges over many further k-points): 19 s on 16 vCPUs (Intel Xeon).", "Together these used 11 vCPU-minutes."]}}